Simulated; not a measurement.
{"formula": "Y4Te3S", "space_group": "Cmmm", "property": "orbital make-up of the electronic states", "method": {"name": "r²SCAN+rVV10, with Löwdin's projections of the states", "program": "our DFT code", "known_error": "In our tests on 61 crystals, our DFT code and VASP agreed within 0.05 eV on a centre and 1 point on a share nine times in ten, but another choice of orbitals often changes a share by 10 to 60% of itself, and typically moves a centre by 0.1 eV, or by 0.3 for an early metal's d and 0.7 for a metal's p."}, "notes": ["Our DFT code projects the states on free atoms' orbitals, made orthogonal by Löwdin's method, and our own script averages over energy, so counts and shares are approximate.", "A shell's centre is the mean energy of the middle 80% of its filled states, over all its element's atoms, and its marks are the means around their 10% and 90% points. Its count includes its share of the bonds, so a formally empty shell has one too.", "Energies are from the Fermi level, and states are counted down to −17 eV. A shell may have gaps between its marks, so its centre is a mean and needn't be a level. Weight in a distant band can pull a mark far out, and the centre too.", "Densities of states are of both spins, and are converged to about 5%, except beside narrow peaks and in dips. Those at the Fermi level are averaged over about 0.1 eV, so beside a steep edge they take in its tail.", "The rest of the states lies in shells that aren't named, such as most elements' outer s, or in no orbital, as between the atoms. Most metals' empty p shells aren't projected on, so their neighbours' counts and shares take in part of that weight.", "The d shell of Y is wide enough to take in part of the neighbours' states, so its weight in the filled states and at the Fermi level can be too high.", "These states are calculated without spin–orbit coupling, which would split Te 5p."], "structure": {"cell": {"a": 8.584, "b": 12.045, "c": 4.183}, "sites": [["Y", "4g", 0.2125, 0, 0], ["Y", "4j", 0, 0.2245, 0.5], ["Te", "2c", 0.5, 0, 0.5], ["Te", "4e", 0.25, 0.25, 0], ["S", "2d", 0, 0, 0.5]], "relaxed_in": "r²SCAN+rVV10", "starting_structure": "a calculated one from the Alexandria database"}, "values": {"filled_shells": {"Y 4d": {"electrons_per_atom": 2.2, "centre_eV": null, "lower_mark_eV": null, "upper_mark_eV": -0.3}, "Te 5s": {"electrons_per_atom": 1.6, "centre_eV": -12.7, "lower_mark_eV": -13.3, "upper_mark_eV": -11.9}, "Te 5p": {"electrons_per_atom": 4.5, "centre_eV": -4.33, "lower_mark_eV": -5.7, "upper_mark_eV": -3.0}, "S 3p": {"electrons_per_atom": 4.5, "centre_eV": -5.65, "lower_mark_eV": -6.3, "upper_mark_eV": -4.7}}, "states_at_the_fermi_level_per_eV_per_atom": 0.37, "mean_states_per_eV_per_atom_in_ranges_from_the_fermi_level": {"−1.5 to 0 eV": 0.32, "−0.3 to 0 eV": 0.42, "0 to 0.3 eV": 0.42, "0 to 1.5 eV": 0.67}, "shares_at_the_fermi_level_percent": {"Y 4d": 85, "Te 5p": 6, "S 3p": 1, "Te 5s": 1, "the rest": 8}, "states_at_the_fermi_level_per_eV_per_atom_of_its_element": {"Y 4d": 0.63, "Te 5s": 0.006, "Te 5p": 0.059, "S 3p": 0.024}}, "ground_state": {"method": "r²SCAN+rVV10", "program": "our DFT code", "energy_above_hull_meV_per_atom": 54, "magnetic_order": "none"}, "notes_on_the_results": {"notes": ["Part of Y 4d lies far down, among the s bands, which pull its lower mark down to −9.4 eV, and can pull its centre too, which comes out at −3.36 eV, so neither is given as a value.", "Within 1.5 eV of the Fermi level the density of states, per eV and atom and averaged over about 0.1 eV, is highest (1.09) at the upper end of that range. Within 1.5 eV of the Fermi level it is lowest (0.11) at the lower end of that range."]}, "run_times": {"this_property": ["Our DFT code, r²SCAN+rVV10 single point with density of states (8 atoms, 225 k-points, 1,600-point k-mesh for the density of states): 13 s on 16 vCPUs (AMD EPYC)."]}}